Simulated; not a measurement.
{"guest": "F", "face": "Rh(110)", "about": "F on the face and between the atoms under it. That bears on whether it gathers at the face of a growing film of Rh, or is buried in it.", "coverage": "1 F atom in the cell, or 1.6 on each nm²", "method": "Plane-wave PAW DFT in VASP 6.6.1, with its usual datasets at 450 eV. rev-vdW-DF2 made the structures, from the proposals of the learned potential PET-MAD. RPBE, BEEF-vdW and r²SCAN+rVV10 are single points on those, with all lengths scaled to each one's own lattice. The face is an ideal one, in a small cell with no other defect, and energies are electronic unless they say otherwise. The slab is Rh48, 9.3 Å thick with its lowest 12 atoms held, in a cell of 0.61 nm² by 22.9 Å. Its k-mesh is 3×3 for structures and 4×4 shifted for energies, which are extrapolated from a Gaussian smearing of 0.2 eV, and have a dipole correction. The slab's runs have no spin, and each state was tested for a magnet from one start in rev-vdW-DF2. Against rev-vdW-DF2's, lengths are +1.2% in RPBE, +1.2% in BEEF-vdW, -0.3% in r²SCAN+rVV10. A depth is measured from the surface that a ball of radius 4 Å traces as it rolls over the film's nuclei. An atom is on the face where that is negative, shallow down to 2.15 Å, and deep from there to 4.3 Å.", "search": "PET-MAD relaxed 138 starts of the atom, on the face and under it, and found 10 minima that leave the other atoms on their sites. DFT relaxed the lowest few of each zone, and also started in up to three shallow holes where PET-MAD has no minimum. A zone's state is the lowest that ended there. Any structure in which whole planes of the film had slid was set aside, even if lower, since these values are for the unfaulted film. PET-MAD then tried 37 bands between near minima, and 48 pushes of the atom. A top is the highest saddle that DFT converged on the lowest route that was found between two states, and was followed down on both sides. A route may begin at any site on the face whose depth is less than −0.8 Å, since moves along the face are taken to be easier. A lower state or route may exist, and a hop this near the face needn't have the bulk's barrier. Last, as a test, each buried state with a film atom over 0.6 Å off its clean site was shaken at random, by about 0.08 Å an atom, and relaxed again. One such shake can miss an unstable state.", "known_errors": ["Our check against measurements, mostly quoted ones, had only lone atoms in pure metals, with no halogen and only two on a lattice site. It added the interstitials' zero-point energies. For the deepest H's energy against the enthalpy of solution in the bulk, in 14 cases (H), rev-vdW-DF2 was off by a mean 0.11 eV (24% of their mean size), and by 21% in the changes between them, which met our mark. The first figure is 42% in RPBE, 52% in BEEF-vdW and 23% in r²SCAN+rVV10. For the face's state against the deepest, beside the enthalpy of segregation, in 15 cases (C, S, Si and H), rev-vdW-DF2 was off by a mean 0.29 eV (23% of their mean size), and by 56% in the changes between them, which missed our mark. The first figure is 25% in RPBE, 25% in BEEF-vdW and 30% in r²SCAN+rVV10. Those on a lattice site were off by 0.70 eV (50%) and 0.75 eV (79%), against measurements that we had marked beforehand as weak.", "For the barriers against measured ones, most of which are of diffusion in the bulk and were set beside the inner hop's, in 15 cases (C, H, N and O), rev-vdW-DF2 was off by a mean 0.24 eV (18% of their mean size), and by 34% in the changes between them, which missed our mark. The first figure is 17% in RPBE, 19% in BEEF-vdW and 19% in r²SCAN+rVV10.", "In random samples, the differences between a case's states and tops moved by a mean 0.01 eV (1% of their mean size) and at most 0.10 eV, in 174 cases, with two more k-points each way in rev-vdW-DF2. Lone atoms' formation energies then moved by a mean 0.01 eV (1% of their mean size) and at most 0.14 eV, in 171 cases. The Bader charges' grid wasn't tested.", "Our DFT code, a second code with its own datasets, differed on the energies between states and tops by a mean 0.02 eV (1% of their mean size) and at most 0.14 eV, in 122 cases, and in r²SCAN+rVV10 by a mean 0.02 eV (1% of their mean size) and at most 0.15 eV, in 122 cases. It didn't repeat the formation energies.", "On lattice sites, a larger slab moved those differences in rev-vdW-DF2 by a mean 0.11 eV (13% of their mean size) and at most 0.53 eV, in 18 cases, and the formation energies by a mean 0.09 eV (5% of their mean size) and at most 0.59 eV, in 20 cases.", "Between the atoms, a larger slab moved those differences in rev-vdW-DF2 by a mean 0.08 eV (4% of their mean size) and at most 0.37 eV, in 9 cases, and the formation energies by a mean 0.05 eV (4% of their mean size) and at most 0.20 eV, in 9 cases.", "With three times the starts, on the same potential, 1 of 119 states and 1 of 15 tops were new or over 0.05 eV lower."], "states": {"on the face": {"formation_energy_eV": {"from": "HF less ½ H2, in the gas", "rev-vdW-DF2": -0.26, "RPBE": 0.0, "BEEF-vdW": -0.2, "r²SCAN+rVV10": -0.37, "range": "0.37 eV, 178% of their mean size", "signs": "too near zero to tell"}, "in_rev-vdW-DF2": {"depth_Å": -1.85, "height_over_the_clean_face's_outermost_atoms_Å": 1.67, "nearest_neighbours_Å": {"Rh": [2.12, 2.12]}, "bader_charge_e": -0.61, "largest_move_of_a_film_atom_Å": 0.06, "strain_energy_of_the_film_without_its_guests_on_the_structures_mesh_eV": 0.04, "wavenumbers_cm-1": "43 155 354", "it_and_its_neighbours_Å": "F 0.00 0.00 1.67; Rh -0.46 1.29 0.05; Rh 0.46 -1.29 0.05"}}, "shallow": {"formation_energy_eV": {"from": "HF less ½ H2, in the gas", "rev-vdW-DF2": 3.97, "RPBE": 4.26, "BEEF-vdW": 3.85, "r²SCAN+rVV10": 3.86, "range": "0.41 eV, 10% of their mean size", "signs": "agree"}, "energy_over_that_on_the_face_eV": {"rev-vdW-DF2": 4.24, "RPBE": 4.25, "BEEF-vdW": 4.04, "r²SCAN+rVV10": 4.23, "range": "0.21 eV, 5% of their mean size", "signs": "agree"}, "in_rev-vdW-DF2": {"depth_Å": 1.73, "height_over_the_clean_face's_outermost_atoms_Å": -1.84, "nearest_neighbours_Å": {"Rh": [1.98, 2.21]}, "bader_charge_e": -0.64, "largest_move_of_a_film_atom_Å": 1.34, "strain_energy_of_the_film_without_its_guests_on_the_structures_mesh_eV": 2.28, "wavenumbers_cm-1": "130 163 401", "it_and_its_neighbours_Å": "F 0.00 0.00 -1.84; Rh -0.01 0.00 0.14; Rh -0.01 -0.01 -4.06"}}, "deep": {"formation_energy_eV": {"from": "HF less ½ H2, in the gas", "rev-vdW-DF2": 5.29, "RPBE": 5.47, "BEEF-vdW": 5.07, "r²SCAN+rVV10": 5.12, "range": "0.40 eV, 8% of their mean size", "signs": "agree"}, "energy_over_that_on_the_face_eV": {"rev-vdW-DF2": 5.55, "RPBE": 5.47, "BEEF-vdW": 5.26, "r²SCAN+rVV10": 5.49, "range": "0.29 eV, 5% of their mean size", "signs": "agree"}, "in_rev-vdW-DF2": {"depth_Å": 3.44, "height_over_the_clean_face's_outermost_atoms_Å": -3.65, "nearest_neighbours_Å": {"Rh": [1.98, 2.02, 2.04, 2.04]}, "bader_charge_e": -0.63, "largest_move_of_a_film_atom_Å": 0.66, "strain_energy_of_the_film_without_its_guests_on_the_structures_mesh_eV": 2.91, "wavenumbers_cm-1": "387 408 485", "it_and_its_neighbours_Å": "F 0.00 0.00 -3.65; Rh 1.11 0.41 -2.06; Rh 0.86 0.30 -5.45; Rh -1.74 1.02 -3.90; Rh -0.73 -1.89 -3.90"}}}, "barriers": {"rates": "By transition-state theory for one atom, at kT/h over the highest in free energy of the top and the two states, with no tunnelling or count of equivalent paths. Only that atom vibrates, harmonically and as in rev-vdW-DF2, with modes under 50 cm⁻¹ raised to that. At a top it has the two modes across its own motion.", "°C": [200, 300, 400], "from the face to the shallow state": {"route": "PET-MAD's route has 2 saddles. In DFT the first out of the shallow state leads only to a copy of it, so the route is counted from that copy. DFT tried the tops of 2 routes.", "inward": {"barrier_eV": {"rev-vdW-DF2": 4.54, "RPBE": 4.54, "BEEF-vdW": 4.29, "r²SCAN+rVV10": 4.55, "range": "0.26 eV, 6% of their mean size"}, "rev-vdW-DF2_zero_point_change_to_the_top_eV": 0.0, "rev-vdW-DF2_prefactor_at_300_°C_per_s": "1.3e+12", "log10_rate_constant_per_s": {"rev-vdW-DF2": [-36.2, -27.7, -21.8], "RPBE": [-36.2, -27.8, -21.8], "BEEF-vdW": [-33.5, -25.5, -19.9], "r²SCAN+rVV10": [-36.3, -27.9, -21.9], "range": [2.8, 2.4, 2.0]}}, "outward": {"barrier_eV": {"rev-vdW-DF2": 0.3, "RPBE": 0.29, "BEEF-vdW": 0.24, "r²SCAN+rVV10": 0.32, "range": "0.08 eV, 28% of their mean size"}, "rev-vdW-DF2_zero_point_change_to_the_top_eV": -0.01, "rev-vdW-DF2_prefactor_at_300_°C_per_s": "3.6e+12", "log10_rate_constant_per_s": {"rev-vdW-DF2": [9.5, 10.0, 10.4], "RPBE": [9.6, 10.1, 10.5], "BEEF-vdW": [10.1, 10.5, 10.8], "r²SCAN+rVV10": [9.2, 9.8, 10.2], "range": [0.9, 0.7, 0.6]}}, "top_in_rev-vdW-DF2": {"depth_Å": 1.43, "height_over_the_clean_face's_outermost_atoms_Å": -1.79, "nearest_neighbours_Å": {"Rh": [2.08, 2.26, 2.27, 2.5]}, "bader_charge_e": -0.66, "largest_move_of_a_film_atom_Å": 1.4, "strain_energy_of_the_film_without_its_guests_on_the_structures_mesh_eV": 2.46, "wavenumbers_cm-1": "171 335", "it_and_its_neighbours_Å": "F 0.00 0.00 -1.79; Rh 0.86 -0.61 0.00; Rh -2.06 0.45 -2.61; Rh 0.26 -0.22 -4.03; Rh 1.63 1.72 -2.59"}, "minima_on_its_two_sides_in_rev-vdW-DF2": {"outer": {"is": "on the face", "depth_Å": -1.85, "eV_against_the_top_on_the_structures_mesh": -4.56}, "inner": {"is": "shallow", "depth_Å": 1.73, "eV_against_the_top_on_the_structures_mesh": -0.31}}}, "from the shallow state to the deep state": {"route": "PET-MAD's route has 3 saddles, of which DFT tried the highest 3. DFT tried the tops of 3 routes.", "inward": {"barrier_eV": {"rev-vdW-DF2": 1.34, "RPBE": 1.24, "BEEF-vdW": 1.26, "r²SCAN+rVV10": 1.32, "range": "0.10 eV, 8% of their mean size"}, "rev-vdW-DF2_zero_point_change_to_the_top_eV": 0.0, "rev-vdW-DF2_prefactor_at_300_°C_per_s": "2.0e+12", "log10_rate_constant_per_s": {"rev-vdW-DF2": [-2.0, 0.5, 2.2], "RPBE": [-0.9, 1.4, 3.0], "BEEF-vdW": [-1.2, 1.2, 2.8], "r²SCAN+rVV10": [-1.8, 0.7, 2.4], "range": [1.1, 0.9, 0.8]}}, "outward": {"barrier_eV": {"rev-vdW-DF2": 0.03, "RPBE": 0.03, "BEEF-vdW": 0.05, "r²SCAN+rVV10": 0.06, "range": "0.03 eV, of values near zero"}, "rev-vdW-DF2_zero_point_change_to_the_top_eV": -0.03, "rev-vdW-DF2_prefactor_at_300_°C_per_s": "9.3e+12", "log10_rate_constant_per_s": {"rev-vdW-DF2": [13.0, 13.0, 13.1], "RPBE": [13.0, 13.0, 13.1], "BEEF-vdW": [12.8, 12.9, 12.9], "r²SCAN+rVV10": [12.6, 12.7, 12.8], "range": [0.4, 0.3, 0.3]}}, "top_in_rev-vdW-DF2": {"depth_Å": 3.33, "height_over_the_clean_face's_outermost_atoms_Å": -3.51, "nearest_neighbours_Å": {"Rh": [2.01, 2.07, 2.07, 2.08]}, "bader_charge_e": -0.64, "largest_move_of_a_film_atom_Å": 0.87, "strain_energy_of_the_film_without_its_guests_on_the_structures_mesh_eV": 3.12, "wavenumbers_cm-1": "360 371", "it_and_its_neighbours_Å": "F 0.00 0.00 -3.51; Rh 1.34 0.46 -2.08; Rh 0.75 0.25 -5.42; Rh -1.78 0.97 -3.90; Rh -0.78 -1.89 -3.91"}, "minima_on_its_two_sides_in_rev-vdW-DF2": {"outer": {"is": "deep", "depth_Å": 3.01, "eV_against_the_top_on_the_structures_mesh": -0.02}, "inner": {"is": "deep", "depth_Å": 3.46, "eV_against_the_top_on_the_structures_mesh": -0.02}}}}, "notes_on_the_results": {"doubts": ["The shallow state has one of the film's atoms 1.3 Å off its site, so its energy includes that rearrangement."]}, "run_times": ["rev-vdW-DF2 single points on a crystal at several volumes in VASP (1 atoms): 361 s on 16 vCPUs (AMD EPYC).", "RPBE single points on a crystal at several volumes in VASP (1 atoms): 28 s on 16 vCPUs (Intel Xeon).", "BEEF-vdW single points on a crystal at several volumes in VASP (1 atoms): 242 s on 16 vCPUs (Intel Xeon).", "r²SCAN+rVV10 single points on a crystal at several volumes in VASP (1 atoms): 82 s on 16 vCPUs (AMD EPYC).", "a search with the learned potential PET-MAD, 7 runs (48 to 49 atoms): 10 to 3,259 s each on 16 vCPUs (AMD EPYC, Intel Xeon).", "rev-vdW-DF2 relaxation of a slab in VASP, with the learned potential PET-MAD choosing the steps, 13 runs (48 to 49 atoms): 529 to 3,587 s each on 16 vCPUs (AMD EPYC, Intel Xeon).", "rev-vdW-DF2 single point on a slab in VASP, with Bader's charges by critic2, 8 runs (48 to 49 atoms): 501 to 1,152 s each on 16 vCPUs (AMD EPYC, Intel Xeon).", "RPBE, BEEF-vdW and r²SCAN+rVV10 single points on a slab in VASP, 7 runs (48 to 49 atoms): 1,880 to 4,939 s each on 16 vCPUs (AMD EPYC, Intel Xeon).", "rev-vdW-DF2 test for spin in VASP (48 atoms): 7,636 s on 16 vCPUs (Intel Xeon).", "rev-vdW-DF2 test for spin, force constants of a guest, and single point without it in VASP, 7 runs (49 atoms): 2,526 to 8,327 s each on 16 vCPUs (AMD EPYC, Intel Xeon).", "rev-vdW-DF2 search for a saddle in VASP, with the learned potential PET-MAD choosing the steps, 8 runs (49 atoms): 1,402 to 2,879 s each on 16 vCPUs (AMD EPYC, Intel Xeon).", "rev-vdW-DF2 relaxations from a saddle's two sides in VASP, with the learned potential PET-MAD choosing the steps, 4 runs (49 atoms): 1,400 to 9,406 s each on 16 vCPUs (AMD EPYC, Intel Xeon).", "rev-vdW-DF2 band between two minima in VASP, with the learned potential PET-MAD choosing the steps (49 atoms): 7,966 s on 32 vCPUs (AMD EPYC).", "rev-vdW-DF2 relaxation of a molecule, and its single points in four functionals, in VASP, 2 runs (2 atoms): 132 to 278 s each on 16 vCPUs (AMD EPYC, Intel Xeon)."]}